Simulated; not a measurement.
{"formula": "LaNiB3O7", "space_group": "Cmme", "property": "altermagnetism and spin splitting", "method": {"name": "r²SCAN+U (U = 2.4 eV on Ni)", "program": "dft", "known_error": "Its classing of a given order agreed with a second analysis for all 137 antiferromagnets in our tests, and r²SCAN overstated the largest splitting by 40% in the one metal that we set against photoemission (Yang et al., arXiv:2405.12575)."}, "notes": ["These values belong to the calculated collinear order, which may well not be the real one, and another order would have others.", "In the calculated order, spins are opposed in all of the Ni–Ni pairs at 4.02 Å and in none at 4.61 Å. The real crystal's pattern can be another.", "A mean splitting is over a k-mesh with points where symmetry allows no splitting, which in our tests made it typically 5% too low, and can hide most of a small one.", "The remaining notes are on the crystal's structure and ground state.", "In our tests on oxides of divalent Mn or Ni, the gap in r²SCAN with a U was mostly too narrow, by up to 1.8 eV.", "r²SCAN+U can choose the wrong magnetic order, or give one to a crystal that really has none."], "caution": "Some of these results are doubtful; see the notes after them.", "values": {"is_altermagnet": true, "largest_spin_moment_within_a_sphere_μB": 1.68, "wave_type": "d", "mean_splitting_in_the_top_1_eV_of_filled_states_eV": 0.015, "mean_splitting_in_the_bottom_1_eV_of_empty_states_eV": 0.006, "largest_splitting_in_those_filled_states_eV": 0.083, "is_clearly_below_other_sorts_of_order": false, "best_other_order_less_best_altermagnet_meV_per_magnetic_atom": 0.1}, "structure": {"cell": {"a": 8.032, "b": 11.842, "c": 4.605}, "sites": [["La", "4e", 0.25, 0.25, 0], ["Ni", "4c", 0, 0, 0], ["B", "4b", 0.25, 0, 0.5], ["B", "8m", 0, 0.135, 0.4598], ["O", "4g", 0, 0.25, 0.3258], ["O", "8m", 0, 0.1398, 0.7636], ["O", "16o", 0.1475, 0.0758, 0.3177]], "relaxed_in": "r²SCAN+U (U = 2.4 eV on Ni)", "starting_structure": "a calculated one from the Open Quantum Materials Database"}, "ground_state": {"method": "r²SCAN+U", "program": "dft", "energy_above_hull_meV_per_atom": 0, "magnetic_order": "antiferromagnetic"}, "notes_on_the_results": {"notes": ["It is an altermagnet, of d-wave type. No translation or inversion takes one spin's atoms to the other's, but a twofold rotation does. So the two spins' bands are split, with a sign that changes across two surfaces through Γ. Of the orders that were searched, the best that isn't an altermagnet lies within 0.5 meV per Ni of it, which is too close to rank. That compares the best order of each sort on the structure and k-points of the search's rougher runs, and so leaves out what each gains by relaxing. An order that alternates from cell to cell is no altermagnet. For each of the 5 distinct ways to double the cell, the one that is most like this order was also run, with no atom moved from this order's own relaxed structure. The lowest of those, which alternates across the (010) planes, lies within 0.5 meV per Ni of it, which is too close to rank. The energy that is given for the best other order counts the lowest of the doubled cells too.", "The splittings leave out spin–orbit coupling, and are between each band and the same band of the other spin at its k-point. The largest splitting found in the top 1 eV of the filled states is 0.083 eV, between −1.02 and −0.94 eV from the valence top, at a point near k = (0, 0.67, 0.29). Bands are paired in order of energy, which understates a splitting where they cross. Here k is in the reciprocal axes of the conventional cell."]}, "run_times": {"this_property": ["r²SCAN+U single point, 6 runs (spin-polarised): from 16 s (24 atoms, 96 k-points) to 32 s (48 atoms, 48 k-points) on 16 vCPUs (AMD EPYC), summing to 2.3 min."]}}